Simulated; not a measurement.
{"formula": "CaPd8", "space_group": "I4/mmm", "property": "optical response and colour of a metal", "method": {"name": "r²SCAN", "program": "dft", "known_error": "In our tests on 21 metals, its reflectance near 633 nm missed the measured one by 4 percentage points in the median, but by 19 to 28 in copper, TiN and AuAl₂, and in an earlier test by 38 in VN."}, "notes": ["The spectrum is that of independent particles, without local fields or spin–orbit coupling. The free electrons' damping isn't calculated, but taken as 0.1 eV. The transitions between bands are smeared by 0.1 eV, and their lifetimes, which would smooth peaks and dips, are left out.", "A reflectance is a flat surface's at normal incidence, and the colour is that of its mirror reflection in daylight. They and ε are means over polarisations. The film is free-standing and has that mean ε, and the sunlight is AM1.5G. The sphere is far smaller than the wavelength, and a value for a range is a mean over photon energy.", "The lowest plasmon is taken as the first energy at which ε₁ rises through zero with an ε₂ under 2, or under 5 if that zero is sharp. The strongest peak of energy loss can lie far higher. Over 8 eV ε₁ often grazes zero, so the plasmon can be many eV wide, and another zero could have counted. Its energy hasn't been tested against measurement."], "structure": {"cell": {"a": 8.467, "c": 3.969}, "sites": [["Ca", "2a", 0, 0, 0], ["Pd", "8h", 0.3286, 0.3286, 0], ["Pd", "8i", 0.3368, 0, 0]], "relaxed_in": "r²SCAN", "starting_structure": "a calculated one from the Alexandria database"}, "values": {"unscreened_plasma_energy_of_free_electrons_eV": 4.7, "least_unscreened_plasma_energy_over_polarisations_eV": 4.59, "polarisation_of_plasmon_and_onset": "none, as they are those of the mean ε", "lowest_plasmon_eV": 8.42, "interband_onset_eV": null, "reflectance_percent": {"450 nm": 55, "550 nm": 63, "633 nm": 64, "650 nm": 65}, "permittivity_at_633_nm": {"ε1": -9.7, "ε2": 18}, "interband_ε2": {"0.5 eV": 75, "0.75 eV": 50, "1 eV": 39, "1.25 eV": 29, "1.5 eV": 24, "2 eV": 17, "3 eV": 9.3, "5 eV": 5.9}, "plasmonic_quality_−ε1/ε2_at_633_nm": 0.55, "colour_CIELAB": {"L*": 83, "a*": -1, "b*": 6, "C*": 6}, "sunlight_absorbed_by_an_opaque_piece_percent": 33, "daylight_through_a_10_nm_film_percent": 27, "width_of_hyperbolic_range_eV": 0.0, "absorption_of_a_small_sphere_in_water_um2_per_um3": {"400 to 700 nm": 21, "700 to 1350 nm": 4.4}, "mean_interband_ε2_from_800_to_2500_nm": 41}, "ground_state": {"method": "r²SCAN", "program": "dft", "energy_above_hull_meV_per_atom": 36, "magnetic_order": "none"}, "notes_on_the_results": {"notes": ["The free electrons' plasma energy is 4.70 eV (4.6 across c and 4.9 along c). With the transitions between bands, the lowest plasmon lies at 8.42 eV, where the mean ε₁ rises through zero and ε₂, with the free electrons' part, is 1.8.", "The mean ε₂ of the transitions between bands is already over 1 at 0.3 eV, the lowest energy that is looked at, so no onset is given. A clear window, in which it stays under 1 just above the plasmon, is looked for only where the plasmon lies under 5 eV.", "At 633 nm, depending on the polarisation, it reflects 63% across c and 67% along c, a contrast of 4 points.", "The absorption of a small sphere of it in water has no strong, clear peak between 0.5 and 5 eV, but rises to 87 μm² per μm³ by 5 eV. The sphere's plasmon needs ε₁ near −3.5 and a small ε₂.", "From 6.90 eV to 7.18 eV, ε₁ is negative for one polarisation and positive for another. But to count as hyperbolic it has to be larger in size than ε₂ in both, and no such range is 0.05 eV wide. Within that stretch it comes nearest at 7.08 eV, where ε is −0.61 + 3.1i across c and 0.25 + 3.1i along c."]}, "run_times": {"this_property": ["r²SCAN single point with independent-particle optics (9 atoms, 375 k-points, 169 bands, k·p interpolation between the k-points): 2.0 min on 4 vCPUs (AMD EPYC)."]}}